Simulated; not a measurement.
{"formula": "Gd", "space_group": "P6_3/mmc", "property": "optical response and colour of a metal", "method": {"name": "r²SCAN", "program": "dft", "known_error": "In our tests on 21 metals, its reflectance near 633 nm missed the measured one by 4 percentage points in the median, but by 19 to 28 in copper, TiN and AuAl₂, and in an earlier test by 38 in VN."}, "notes": ["The spectrum is that of independent particles, without local fields or spin–orbit coupling. The free electrons' damping isn't calculated, but taken as 0.1 eV. The transitions between bands are smeared by 0.1 eV, and their lifetimes, which would smooth peaks and dips, are left out.", "A reflectance is a flat surface's at normal incidence, and the colour is that of its mirror reflection in daylight. They and ε are means over polarisations. The film is free-standing and has that mean ε, and the sunlight is AM1.5G. The sphere is far smaller than the wavelength, and a value for a range is a mean over photon energy. The dip is the lowest clear local minimum from 390 to 750 nm, and its place is only rough.", "The lowest plasmon is taken as the first energy at which ε₁ rises through zero with an ε₂ under 2, or under 5 if that zero is sharp. The strongest peak of energy loss can lie far higher. Over 8 eV ε₁ often grazes zero, so the plasmon can be many eV wide, and another zero could have counted. Its energy hasn't been tested against measurement.", "The remaining notes are on the crystal's structure and ground state.", "r²SCAN can choose the wrong magnetic order in a metal."], "caution": "Some of these results are doubtful; see the notes after them.", "structure": {"cell": {"a": 3.664, "c": 11.835}, "sites": [["Gd", "2a", 0, 0, 0], ["Gd", "2c", "1/3", "2/3", 0.25]], "relaxed_in": "r²SCAN", "starting_structure": "a calculated one from the Materials Project"}, "values": {"unscreened_plasma_energy_of_free_electrons_eV": 2.54, "least_unscreened_plasma_energy_over_polarisations_eV": 0.61, "polarisation_of_plasmon_and_onset": "across c", "lowest_plasmon_eV": 11.81, "interband_onset_eV": null, "reflectance_percent": {"450 nm": 48, "550 nm": 51, "633 nm": 50, "650 nm": 51}, "permittivity_at_633_nm": {"ε1": 0.14, "ε2": 16}, "dip_in_reflectance": {"wavelength_nm": 460, "reflectance_percent": 47}, "interband_ε2": {"0.5 eV": 37, "0.75 eV": 34, "1 eV": 22, "1.25 eV": 25, "1.5 eV": 21, "2 eV": 16, "3 eV": 11, "5 eV": 4.0}, "colour_CIELAB": {"L*": 76, "a*": -1, "b*": 1, "C*": 2}, "sunlight_absorbed_by_an_opaque_piece_percent": 47, "daylight_through_a_10_nm_film_percent": 29, "width_of_hyperbolic_range_eV": 0.06, "absorption_of_a_small_sphere_in_water_um2_per_um3": {"400 to 700 nm": 19, "700 to 1350 nm": 6.0}, "mean_interband_ε2_from_800_to_2500_nm": 28}, "ground_state": {"method": "r²SCAN", "program": "dft", "energy_above_hull_meV_per_atom": 32, "magnetic_order": "antiferromagnetic"}, "notes_on_the_results": {"notes": ["The free electrons' plasma energy is 2.54 eV (3.1 across c and 0.6 along c). The plasmon is given for light polarised across c, where the crystal conducts best. That polarisation's ε₁ first rises through zero at 0.59 eV, but with an ε₂ of 34 that is too damped to count as a plasmon. The lowest zero that is sharp, or has little loss, is the plasmon at 11.81 eV.", "Up to 8 eV, the mean ε₂ of the transitions between bands has a local peak of 40 at 0.6 eV. For light polarised across c, the ε₂ of the transitions between bands is already over 1 at 0.3 eV, the lowest energy that is looked at, so no onset is given. A clear window, in which it stays under 1 just above the plasmon, is looked for only where the plasmon lies under 5 eV.", "At 633 nm, by axis, ε is 1.1 + 16i across c and −1.8 + 17i along c. Depending on the polarisation, it reflects 48% across c and 53% along c, a contrast of 4 points by the unrounded values.", "The absorption of a small sphere of it in water has no strong, clear peak between 0.5 and 5 eV, but rises to 109 μm² per μm³ by 5 eV. The sphere's plasmon needs ε₁ near −3.5 and a small ε₂.", "From 0.3 eV, the lowest energy that is looked at, to 0.36 eV the crystal is hyperbolic: ε₁ is negative for one polarisation and positive for another, and in both larger in size than ε₂. The loss matters least at 0.30 eV, where ε is −68 + 58i across c and 57 + 31i along c. Its upper end is set by the negative ε₁, and just beyond it ε is −36 + 38i across c.", "These are the figures of the magnetic order that is given, and can change much with that order. The plasma energy and colour can be far off if the moments are false. Its magnetic order, with its orbitals, has less symmetry than the structure, and so adds to any difference between polarisations. Domains, or warmth, would average that part out. r²SCAN misplaces the f levels of Gd, so the transitions from or to them are unreliable.", "The remaining notes are on the crystal's structure and ground state.", "Another structure of this formula, a measured one (COD 9010991) in space group P6_3/mmc too but with its atoms arranged differently, lies 32 meV per atom below the crystal.", "A non-collinear magnetic order, of which none was calculated, is likely to be lower.", "In its magnetic order, a distortion shifts atoms by up to 0.05 Å, which is averaged out in the structure that is given."]}, "run_times": {"this_property": ["r²SCAN single point with independent-particle optics (4 atoms, 1,944 k-points, 124 bands, k·p interpolation between the k-points, spin-polarised): 2.7 min on 16 vCPUs (AMD EPYC)."]}}